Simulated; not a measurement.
{"formula": "RbMnScSe3", "space_group": "Cmcm", "property": "refractive index and optical absorption", "method": {"name": "r²SCAN+rVV10 by independent particles, moved to HSE06's gap, without excitons, local fields, phonons or spin–orbit coupling", "program": "dft", "known_error": "We have no test on magnets, and in our tests on 54 other crystals with direct gaps over 1.2 eV, it missed the refractive index measured below the gap by 3% on average."}, "notes": ["In a magnet one shift for all transitions is crude, and those within an ion's own shell, which colour many such crystals, are missing.", "The onsets share the error of HSE06's gap. In our tests on eight chalcogenides of divalent manganese, HSE06 missed the measured gap by 0.3 eV on average, and was about 1 eV too narrow in the one oxide.", "The remaining notes are on the crystal's structure and ground state.", "Without a U, the gap in r²SCAN+rVV10 of a compound with moments on an open d shell can be several times too narrow.", "r²SCAN+rVV10 can choose the wrong magnetic order, or give one to a crystal that really has none."], "structure": {"cell": {"a": 3.991, "b": 15.102, "c": 10.528}, "sites": [["Rb", "4c", 0, 0.2566, 0.25], ["Mn", "4c", 0, 0.5393, 0.25], ["Sc", "4a", 0, 0, 0], ["Se", "4c", 0, 0.9403, 0.25], ["Se", "8f", 0, 0.3797, 0.548]], "relaxed_in": "r²SCAN+rVV10", "starting_structure": "a calculated one, made by putting other elements into a structure from the Materials Project or the Crystallography Open Database and relaxing it with the learned potential PET-OMat"}, "values": {"refractive_index_at_long_wavelengths": 2.42, "electronic_permittivity": 5.84, "refractive_index_at_589_nm": 2.66, "refractive_index_at_589_nm_by_polarisation": {"along a": 2.75, "along b": 2.39, "along c": 2.81}, "birefringence_at_long_wavelengths": 0.258, "birefringence_at_589_nm": 0.425, "abbe_number": null, "onset_of_direct_absorption_at_1_per_μm_eV": 2.74, "onset_above_band_gap_eV": 0.18, "onset_of_direct_absorption_at_10_per_μm_eV": 2.87, "direct_absorption_at_589_nm_per_μm": 0, "efficiency_of_an_ideal_solar_cell_0.5_μm_thick_by_direct_absorption_percent": 8.0}, "ground_state": {"method": "r²SCAN+rVV10", "program": "dft", "energy_above_hull_meV_per_atom": 8, "magnetic_order": "antiferromagnetic"}, "notes_on_the_results": {"notes": ["Every transition is moved up by 0.83 eV, which makes the least direct gap 2.57 eV, as in HSE06. That is also its band gap, to within 0.02 eV.", "The transition across r²SCAN+rVV10's least direct gap is forbidden or nearly so: its Kane energy 2|p|²/m is under 0.01 eV. The first transition at that point whose mean Kane energy is 1 eV or more lies 0.91 eV higher.", "Some polarisation reaches 1 per μm at 2.72 eV, and at 2.82 eV all of them do, a spread of 0.10 eV. By axis, it is first reached at 2.72 eV along a, 2.82 eV along b and 2.74 eV along c.", "Up to 10 eV, the mean ε₂, smoothed by 0.1 eV, has 5 peaks, of which the lowest in energy and the most prominent are 6.7 at 3.3 eV, 5.6 at 3.8 eV, 5.7 at 5.0 eV and 5.2 at 8.3 eV.", "The mean index rises by 0.2985 from 656 to 486 nm, for an Abbe number of 5.6, which doesn't count, since the crystal absorbs at or near those wavelengths.", "Sunlight (AM1.5G) offers 5.5 mA/cm² above the band gap of 2.56 eV, of which a film 500 nm thick on a mirror, with no reflection at its front, absorbs 3.8. With only the radiative loss of a perfect absorber with that gap, a film's efficiency would be 8.0%."]}, "run_times": {"this_property": ["HSE06 single point with band energies (24 atoms, 12 k-points, bands at 9 k-points, spin-polarised): 1.7 min on 32 vCPUs (Intel Xeon).", "r²SCAN+rVV10 single point with independent-particle optics (24 atoms, 60 k-points, 30-point k-mesh for the optics, 320 bands, k·p interpolation between the k-points, spin-polarised): 4.9 min on 16 vCPUs (Intel Xeon).", "r²SCAN+rVV10 single point with independent-particle optics (24 atoms, 60 k-points, 1 k-point for the optics, 83 empty bands, spin-polarised): 88 s on 16 vCPUs (Intel Xeon).", "Together these used 2.6 vCPU-hours."]}}